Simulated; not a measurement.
{"formula": "SrGa2Sb2", "space_group": "R-3m", "property": "relaxed structure and formation energy", "method": {"name": "r²SCAN+rVV10", "program": "dft"}, "notes": ["A learned potential took the relaxation's first steps, and DFT finished it. No distortion of lower symmetry was looked for, except any that an order of spins or orbitals brings, so the crystal may be unstable against one.", "The values with spin–orbit coupling rest on a further run, with no atom moved. All the others leave it out.", "The hull is built from a list of measured and predicted phases of these elements, in the same method. Most of those were relaxed by a learned potential and then loosely by DFT, which in a few left the potential's cell as it was."], "caution": "Some of these results are doubtful; see the notes after them.", "values": {"formation_energy_eV_per_atom": -0.583, "energy_above_hull_meV_per_atom": 12, "cohesive_energy_eV_per_atom": 3.3, "band_gap_eV": 0.0, "states_at_fermi_level_per_eV_per_atom": 0.017, "unenhanced_sommerfeld_coefficient_mJ_per_K2_per_mol_of_atoms": 0.04, "density_g_per_cm3": 5.37, "volume_Å3_per_atom": 29.08, "magnetic_order": "none", "formation_energy_with_spin_orbit_eV_per_atom": -0.583, "band_gap_with_spin_orbit_eV": 0.0, "states_at_fermi_level_with_spin_orbit_per_eV_per_atom": 0.017, "dimensions_of_bonding": 3, "is_polar": false, "nearest_neighbours_Å": {"Ga–Ga": 2.43, "Ga–Sb": 2.71, "Sr–Sb": 3.34}, "neighbours": {"Sr": "6 Sb at 3.34 Å [octahedron, angles 81 to 99°]", "Ga": "1 Ga at 2.43 Å and 3 Sb at 2.71 Å", "Sb": "3 Ga at 2.71 Å and 3 Sr at 3.34 Å"}, "lowest_mixture_of_other_formulas": [{"formula": "GaSb", "space_group": "F-43m", "share_of_atoms": 0.457, "formation_energy_eV_per_atom": -0.206, "structure_is_from": "the Materials Project"}, {"formula": "Sr3GaSb3", "space_group": "P2_1/c", "share_of_atoms": 0.4, "formation_energy_eV_per_atom": -1.065, "structure_is_from": "the Materials Project"}, {"formula": "SrGa4", "space_group": "I4/mmm", "share_of_atoms": 0.143, "formation_energy_eV_per_atom": -0.492, "structure_is_from": "the Materials Project"}], "energy_above_that_mixture_meV_per_atom": 8}, "structure": {"cell": {"a": 4.351, "c": 26.609}, "sites": [["Sr", "3a", 0, 0, 0], ["Ga", "6c", 0, 0, 0.4544], ["Sb", "6c", 0, 0, 0.2505]], "relaxed_in": "r²SCAN+rVV10", "before_relaxation": {"source": "a calculated one, made by putting other elements into a structure from the Materials Project or the Crystallography Open Database and relaxing it with the learned potential PET-OMat", "space_group": "R-3m", "cell": {"a": 4.419, "c": 27.014}, "sites": [["Sr", "3a", 0, 0, 0], ["Ga", "6c", 0, 0, 0.4541], ["Sb", "6c", 0, 0, 0.2514]]}}, "notes_on_the_results": {"notes": ["The states at the Fermi level are averaged over about 0.1 eV. The mesh of k-points doesn't resolve so few, so they and the Sommerfeld coefficient are only rough.", "The formation energy is relative to fcc Sr (ferromagnetic in r²SCAN+rVV10, unlike the real metal; the moments lower that metal by about 8 meV per Sr atom), α-Ga and rhombohedral Sb.", "The crystal lies 12 meV per atom above another structure of this formula, one built by analogy with a form of SrGa₂As₂, in space group P2/m. That structure has a formation energy of −0.594 eV per atom and 29.0 Å³ per atom, and is listed with 20 atoms in its primitive cell. On its own mesh of k-points, that structure's gap is 0.7 eV in r²SCAN+rVV10 (a full calculation, which looks between those k-points, may find it up to 1 eV narrower, or closed).", "No moments survive from a start with parallel spins.", "It has no gap, as the valence and conduction bands overlap, by at least 0.11 eV.", "With spin–orbit coupling it has no gap, as the valence and conduction bands overlap by at least 0.11 eV. Without it there is none, as they overlap by at least 0.11 eV. The two overlaps come from different k-points, so a change in them needn't all be the coupling's.", "Its bands, in r²SCAN+rVV10, touch or overlap only slightly, and that functional can close a real gap."], "on_the_method": {"known_error": "On compounds with a large volume per atom in our tests, it missed measured formation enthalpies by 0.06 eV per atom and volumes by 1.7% on average. Its competing phases and elements may have used any of our builds. Put on one zero, their energies agreed within 0.13 meV per atom in nine of ten, but about one magnetic run in fifty ended in another state."}}, "run_times": {"relaxation_and_ground_state": ["r²SCAN+rVV10 single point, 4 runs (5 atoms): from 7 s (64 k-points, spin-polarised) to 11 s (722 k-points) on 4 vCPUs (AMD EPYC), summing to 34 s.", "r²SCAN+rVV10 relaxation (5 atoms, 196 k-points, 5 steps): 12 s on 4 vCPUs (AMD EPYC).", "r²SCAN+rVV10 relaxation (5 atoms, 338 k-points, 4 steps): 10 s on 16 vCPUs (AMD EPYC).", "r²SCAN+rVV10 single point with band energies, 3 runs (5 atoms, 392 k-points): from 8 s (bands at 19 k-points) to 20 s (bands at 156 k-points) on 4 vCPUs (AMD EPYC), summing to 37 s.", "r²SCAN+rVV10 single point with band energies (5 atoms, 392 k-points, bands at 540 k-points): 10 s on 16 vCPUs (AMD EPYC).", "r²SCAN+rVV10 single point with density of states (5 atoms, 196 k-points, 1,568-point k-mesh for the density of states): 21 s on 4 vCPUs (AMD EPYC).", "r²SCAN+rVV10+SOC single point with density of states (5 atoms, 196 k-points, 1,568-point k-mesh for the density of states): 48 s on 16 vCPUs (AMD EPYC).", "r²SCAN+rVV10+SOC single point with band energies (5 atoms, 196 k-points, bands at 10 k-points): 6 s on 16 vCPUs (AMD EPYC).", "Together these used 27 vCPU-minutes."]}}